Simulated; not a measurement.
{"formula": "Mg3RhCu", "space_group": "Cmcm", "property": "plasma frequency and Fermi velocity", "method": {"name": "r²SCAN", "program": "The DFT code and BoltzTraP2 26.3.1", "known_error": "In our tests on 28 metals, its plasma frequencies missed the measured ones by 13% in the median and were mostly too high, most of all in the magnets Fe and FeSn, at 1.7 and 2.6 times the measured."}, "notes": ["BoltzTraP2 interpolated the bands from 1480 irreducible k-points. The sums over the Fermi surface are at 300 K, without spin–orbit coupling. The plasma frequency is Drude's, unscreened. All electrons are taken to have one mean free path λ, which isn't calculated. Correlations that make electrons heavier are left out."], "structure": {"cell": {"a": 4.453, "b": 16.349, "c": 4.455}, "sites": [["Mg", "4c", 0, 0.0652, 0.25], ["Mg", "4c", 0, 0.2494, 0.25], ["Mg", "4c", 0, 0.4319, 0.25], ["Rh", "4c", 0, 0.8441, 0.25], ["Cu", "4c", 0, 0.6595, 0.25]], "relaxed_in": "r²SCAN", "starting_structure": "a calculated one from the Alexandria database"}, "values": {"plasma_frequency_eV": 5.75, "rms_fermi_velocity_1e5_m_per_s": 7.58, "resistivity_times_mean_free_path_1e-16_ohm_m2": 11.8, "lowest_plasma_frequency_eV": 4.72, "highest_plasma_frequency_eV": 6.24, "resistivity_times_mean_free_path_along_best_axis_1e-16_ohm_m2": 9.7, "resistivity_times_mean_free_path_along_worst_axis_1e-16_ohm_m2": 19.5}, "ground_state": {"method": "r²SCAN", "program": "dft", "energy_above_hull_meV_per_atom": 46, "magnetic_order": "none"}, "notes_on_the_results": {"notes": ["The plasma frequency is 6.24 eV along c, 6.18 along a and 4.72 along b, with a root mean square of 5.75. On their own k-mesh, these sums have 0.36 states per eV and atom at the Fermi level.", "The resistivity times λ is 9.70 × 10⁻¹⁶ Ω m² along c, 9.99 along a and 19.5 along b, with a harmonic mean of 11.8."]}, "run_times": {"this_property": ["r²SCAN single point with band energies, 8 runs (10 atoms, 280 k-points): from 9 s (bands at 112 k-points) to 21 s (bands at 740 k-points) on 16 vCPUs (AMD EPYC), summing to 1.9 min.", "BoltzTraP2, band interpolation and Boltzmann transport, 4 runs (10 atoms, 7 bands): from 14 s (240 irreducible k-points) to 24 s (1,480 irreducible k-points) on 4 vCPUs (AMD EPYC), summing to 71 s.", "Together these used 35 vCPU-minutes."]}}